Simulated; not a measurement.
{"formula": "Sr2MnPt3Sn4", "space_group": "P-4m2", "property": "magnetic ground state among collinear orders", "method": {"name": "r²SCAN", "program": "dft", "known_error": "On metals of V to Ni other than oxides and halides in our tests, it told rightly whether a magnet has a net moment or is an antiferromagnet in 82 of 96, made strong magnets' net moments 14% too large on average, and gave moments to 13 of 22 that have no magnetic order. Its competing phases and elements may have used any of our builds. Put on one zero, their energies agreed within 0.13 meV per atom in nine of ten, but about one magnetic run in fifty ended in another state."}, "notes": ["The moments are spins alone, and a site's is that within a sphere whose radius is about 0.4 of its atom's shortest bond.", "A label such as Sn3 counts that element's sites, in the structure's order.", "The values with spin–orbit coupling rest on a further run, with no atom moved and the spins started along c. All the others leave it out.", "The polarisation is averaged over about 0.1 eV.", "Moments that are too large can reverse the polarisation's sign, as they do in iron.", "In our tests r²SCAN made most magnetic metals' net moments too large, a few by over half. A weak moment can be several times too large, and even a large one may not be real."], "caution": "Some of these results are doubtful; see the notes after them.", "values": {"magnetic_order": "ferromagnetic", "kind_of_order_is_decided_in_this_method": false, "net_moment_μB_per_formula_unit": 3.8, "magnetisation_T": 0.19, "site_moments_μB": {"Mn": 4.02, "Sn3": -0.08}, "spin_polarisation_at_fermi_level_percent": 4, "with_spin_orbit": {"sizes_of_spin_moments_μB": {"Mn": 4.02}, "net_spin_moment_μB_per_formula_unit": 3.81}, "without_it_on_the_same_k_points": {"sizes_of_spin_moments_μB": {"Mn": 4.02}, "net_spin_moment_μB_per_formula_unit": 3.75}, "list_of_orders": [{"order": "spins opposed in none of the Mn–Mn pairs at 4.59 Å and all at 11.09 Å", "energy_meV_per_magnetic_atom": -9.8}, {"order": "spins opposed in none of the Mn–Mn pairs at 4.59 Å and half at 11.09 Å", "energy_meV_per_magnetic_atom": -4.8}, {"order": "parallel spins", "energy_meV_per_magnetic_atom": 0}, {"order": "spins opposed in half of the Mn–Mn pairs at 4.59 Å and none at 11.09 Å", "energy_meV_per_magnetic_atom": 48}, {"order": "spins opposed in all of the Mn–Mn pairs at 4.59 Å and none at 11.09 Å", "energy_meV_per_magnetic_atom": 86}]}, "structure": {"cell": {"a": 4.591, "c": 11.092}, "sites": [["Sr", "2g", 0, 0.5, 0.2479], ["Mn", "1a", 0, 0, 0], ["Pt", "1b", 0.5, 0.5, 0], ["Pt", "2g", 0, 0.5, 0.6259], ["Sn", "1c", 0.5, 0.5, 0.5], ["Sn", "1d", 0, 0, 0.5], ["Sn", "2g", 0, 0.5, 0.8673]], "relaxed_in": "r²SCAN", "starting_structure": "a calculated one from the Alexandria database"}, "ground_state": {"method": "r²SCAN", "program": "dft", "energy_above_hull_meV_per_atom": 53}, "notes_on_the_results": {"notes": ["By their coarse meshes of k-points, the list's energies can be several meV off.", "The magnetic order is undecided, since the lowest states are too close to rank with confidence. One of them has opposed spins and no net moment, and the values are for another.", "This is the lowest state found from seven collinear starts. The list's distances and energies, per Mn, are from rougher runs with fewer k-points, on the structure relaxed from parallel spins. With the full k-points, and relaxed only where that promised a gain, the best other state lies 2.8 meV per Mn higher. The list leaves out further states, from +54 up."]}}